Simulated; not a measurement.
{"formula": "Rb3Br2Cl", "space_group": "Immm", "property": "effective masses", "method": {"name": "r²SCAN+rVV10 without spin–orbit coupling or phonons, as the bare bands' conductivity masses, averaged over each edge's carriers at 300 K", "program": "The DFT code and BoltzTraP2 26.3.1", "known_error": "We have no test on bands as narrow as its holes', whose masses depend strongly on the functional, and whose real carriers often hop as small polarons, while in our tests the electrons' masses of 12 semiconductors were 8% off HSE06's."}, "notes": ["A carrier's mass is the harmonic mean over directions.", "The distance to the next band is the least at one k-point, among the states within 0.1 eV of the edge.", "The remaining notes are on the crystal's structure and ground state.", "The gap of a halide in r²SCAN+rVV10 is typically 25 to 35% too narrow, by our tests."], "values": {"electron_mass_mₑ": 0.4, "electron_density_of_states_mass_mₑ": 0.39, "effective_density_of_conduction_states_at_300_K_per_cm3": 6.2e+18, "conduction_bottom_at": "Γ", "distance_to_the_next_conduction_band_eV": 1.82, "hole_mass_mₑ": 3.6, "hole_masses_by_direction_mₑ": {"along b": 2.2, "along a": 3.9, "along c": 7.7}, "hole_density_of_states_mass_mₑ": 5.9, "effective_density_of_valence_states_at_300_K_per_cm3": 3.6e+20, "valence_top_at": "Γ", "distance_to_the_next_valence_band_eV": 0.0}, "structure": {"cell": {"a": 4.766, "b": 6.757, "c": 14.318}, "sites": [["Rb", "2a", 0, 0, 0], ["Rb", "4i", 0, 0, 0.3411], ["Br", "4j", 0.5, 0, 0.1689], ["Cl", "2d", 0.5, 0, 0.5]], "relaxed_in": "r²SCAN+rVV10", "starting_structure": "a calculated one from the Alexandria database"}, "ground_state": {"method": "r²SCAN+rVV10", "program": "dft", "energy_above_hull_meV_per_atom": 8, "magnetic_order": "none"}, "run_times": {"this_property": ["r²SCAN+rVV10 single point with band energies, 2 runs (6 atoms, 48 k-points): 11 s (bands at 48 k-points) and 11 s (bands at 42 k-points) on 4 vCPUs (Intel Xeon).", "r²SCAN+rVV10 single point with band energies, 4 runs (6 atoms, 48 k-points): from 9 s (bands at 199 k-points) to 14 s (bands at 320 k-points) on 16 vCPUs (Intel Xeon), summing to 44 s.", "BoltzTraP2, band interpolation and Boltzmann transport (6 atoms, 7 bands, 517 irreducible k-points): 20 s on 4 vCPUs (Intel Xeon).", "Together these used 15 vCPU-minutes."]}}